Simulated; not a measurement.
{"formula": "YHf2Fe9", "space_group": "R-3m", "property": "orbital make-up of the electronic states", "method": {"name": "r²SCAN, with Löwdin's projections of the states", "program": "our DFT code", "known_error": "In our tests on 61 crystals, our DFT code and VASP agreed within 0.05 eV on a centre and 1 point on a share nine times in ten, but another choice of orbitals often changes a share by 10 to 60% of itself, and typically moves a centre by 0.1 eV, or by 0.3 for an early metal's d and 0.7 for a metal's p."}, "notes": ["Our DFT code projects the states on free atoms' orbitals, made orthogonal by Löwdin's method, and our own script averages over energy, so counts and shares are approximate.", "A shell's centre is the mean energy of the middle 80% of its filled states, over all its element's atoms, and its marks are the means around their 10% and 90% points. Its count includes its share of the bonds, so a formally empty shell has one too.", "Energies are from the Fermi level, and states are counted down to −12 eV, or −17 for Y 4d and Hf 5d. A shell may have gaps between its marks, so its centre is a mean and needn't be a level. Weight in a distant band can pull a mark far out, and the centre too.", "Densities of states are of both spins, and are converged to about 5%, except beside narrow peaks and in dips. Those at the Fermi level are averaged over about 0.1 eV, so beside a steep edge they take in its tail.", "The rest of the states lies in shells that aren't named, such as most elements' outer s, or in no orbital, as between the atoms. Most metals' empty p shells aren't projected on, so their neighbours' counts and shares take in part of that weight.", "The d shell of Y is wide enough to take in part of the neighbours' states, so its weight in the filled states and at the Fermi level can be too high.", "These states are calculated without spin–orbit coupling, which would split Hf 5d.", "The remaining notes are on the crystal's structure and ground state.", "r²SCAN puts the magnetic metals Cr, Fe and Co too low in energy beside many of their compounds, so one that has been made can seem unstable, most of all where that element is among its competing phases.", "r²SCAN can give a metal moments that are too large, or that the real one lacks, and can choose the wrong order."], "values": {"filled_shells": {"Y 4d": {"electrons_per_atom": 2.4, "centre_eV": -2.29, "lower_mark_eV": -4.6, "upper_mark_eV": -0.6}, "Hf 5d": {"electrons_per_atom": 3.1, "centre_eV": -2.27, "lower_mark_eV": -4.4, "upper_mark_eV": -0.7}, "Fe 3d": {"electrons_per_atom": 6.8, "centre_eV": -2.31, "lower_mark_eV": -4.1, "upper_mark_eV": -0.7}}, "states_at_the_fermi_level_per_eV_per_atom": 0.45, "mean_states_per_eV_per_atom_in_ranges_from_the_fermi_level": {"−1.5 to 0 eV": 1.36, "−0.3 to 0 eV": 0.52, "0 to 0.3 eV": 0.41, "0 to 1.5 eV": 0.72}, "shares_at_the_fermi_level_percent": {"Fe 3d": 59, "Hf 5d": 13, "Y 4d": 6, "the rest": 22}, "states_at_the_fermi_level_per_eV_per_atom_of_its_element": {"Y 4d": 0.32, "Hf 5d": 0.34, "Fe 3d": 0.36}}, "structure": {"cell": {"a": 5.011, "c": 23.943}, "sites": [["Y", "3a", 0, 0, 0], ["Hf", "6c", 0, 0, 0.1432], ["Fe", "3b", 0, 0, 0.5], ["Fe", "6c", 0, 0, 0.333], ["Fe", "18h", 0.1656, 0.8344, 0.2487]], "relaxed_in": "r²SCAN", "starting_structure": "a calculated one from the Alexandria database"}, "ground_state": {"method": "r²SCAN", "program": "our DFT code", "energy_above_hull_meV_per_atom": 1, "magnetic_order": "ferrimagnetic"}, "notes_on_the_results": {"notes": ["Within 1.5 eV of the Fermi level the density of states, per eV and atom and averaged over about 0.1 eV, is highest (1.96) at −0.85 eV. Within 1.5 eV of the Fermi level it is lowest (0.40) at +0.20 eV."]}, "run_times": {"this_property": ["Our DFT code, r²SCAN single point with density of states (12 atoms, 8×8×8 k-mesh, 15×15×15 k-mesh for the density of states, spin-polarised): 95 s on 16 vCPUs (AMD EPYC)."]}}